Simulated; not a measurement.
{"formula": "AgI", "space_group": "F-43m", "property": "the electronic and static permittivities, Born charges and optical vibrations at Γ", "method": {"name": "the dielectric response, starting from the crystal as relaxed in PBE+D3", "program": "our DFT code", "run_in": "PBE+D3", "as_run": ["Our DFT code calculated the response to a field and the vibrations at Γ by perturbation theory in PBE+D3, for the relaxed crystal. The k-mesh may be coarse for the vibrations. It wasn't refined further, since a small error in their forces would change the static permittivity by under 4%."], "by_quantity": ["birefringence: PBE+D3, of the electrons alone, at long wavelengths; in size", "refractive index: PBE+D3, of the electrons alone, at long wavelengths"], "in_general": "Perturbation theory gives the electronic permittivity and, except in most magnets, the Born charges. Where it can't take the ground state's functional, another stands in. Harmonic vibrations give the ions' part. Against measurements, r²SCAN's electronic permittivity was typically 5% off (HSE06's 2%), at worst 31% high or 66% low, and the top frequency 3%. Across 120 crystals, r²SCAN's static permittivity was typically 4% off below 20, and 21% above. Our DFT code gives the electrons' response and force constants. A repeat uses VASP. Our own scripts take slopes where runs give only forces or Berry phases, impose symmetry and sum rules, find the modes, and apply Gonze and Lee's formulas.", "caveats": ["In our tests r²SCAN's ε∞ was 7% above measurement in GaAs, but 29% in Cu₂O, whose band edge has d states."]}, "caution": "Some of these results are doubtful; see the notes after them.", "values": {"electronic_permittivity": 5.3, "static_permittivity": 7.0, "refractive_index": 2.302, "birefringence": 0, "lowest_optical_vibration_at_Γ_in_cm⁻¹": 105, "highest_vibration_at_Γ_without_the_longitudinal_shift_in_cm⁻¹": 105, "highest_vibration_at_Γ_with_the_longitudinal_shift_in_cm⁻¹": 120}, "structure": {"cell": {"a": 6.503}, "sites": [["Ag", "4a", 0, 0, 0], ["I", "4c", 0.25, 0.25, 0.25]], "relaxed_in": "PBE+D3", "starting_structure": "a measured one from the Crystallography Open Database"}, "notes_on_the_results": {"notes": ["Our DFT code calculated the response to a field and the vibrations at Γ by perturbation theory in PBE+D3, for the relaxed crystal. The k-mesh may be coarse for the vibrations. It wasn't refined further, since a small error in their forces would change the static permittivity by under 4%.", "Electronic permittivity ε∞, with the ions held: 5.30. Well below the gap and above the vibrations, the mean gives a refractive index of 2.302. In PBE+D3, whose gaps are usually too narrow, the least direct gap is only 1.34 eV, so the index and the figures that follow from it may be too large. In our tests r²SCAN's ε∞ was 7% above measurement in GaAs, but 29% in Cu₂O, whose band edge has d states.", "Born charges in e, as means over directions: Ag +1.23, I −1.23.", "Static permittivity, with the ions free and the cell held: 6.98. The ions' part comes from the vibration at 105 cm⁻¹, whose kinetic energy is 54% Ag and 46% I.", "Optical vibrations at Γ, without the longitudinal shift, in cm⁻¹: 105* (×3). Those marked * are infrared-active. With the field that a long polar wave brings, the highest frequency in any direction is 120 cm⁻¹."], "on_the_method": {"caveats": ["In PBE+D3, whose gaps are usually too narrow, the least direct gap is only 1.34 eV, so the index and the figures that follow from it may be too large."]}}, "run_times": {"this_calculation": ["Our DFT code, PBE+D3 DFPT Γ-point phonons, permittivity and Born charges with their ground state (2 atoms, 7×7×7 k-mesh, 8×8×8 k-mesh for the field's response in a reduced basis): 17 s on 4 vCPUs (AMD EPYC)."]}}